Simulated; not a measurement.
{"material": "amorphous Bi₄₀Al₃₄Hf₂₆ oxide", "family": "optical oxide films and glasses", "design": {"base": "Hf", "second": "Bi", "second_percent": 40, "third": "Al", "third_percent": 34, "fourth": null, "fourth_percent": 0}, "nominal_atomic_percent": {"Al": 12.93, "Bi": 15.21, "Hf": 9.89, "O": 61.98}, "method": "One cell of this glass, which learned potentials quenched from the melt and DFT then relaxed. One cell's values scatter about the glass's. Springs kept the hot anions from pairing. So fast a quench leaves more disorder than a real glass has, and the composition may really crystallise or unmix. VASP then calculated the cells in r²SCAN+rVV10 at one k-point, without spin. A cell counts as relaxed if no force is over 0.15 eV/Å. A learned potential proposes how the ions follow a strain or a field, and directions in which it slides are pinned. That can leave one cell's modulus a fifth too high. The moduli are Voigt's averages, an upper bound. Neighbours are counted within 1.32 times the cation's usual distance to its three nearest anions, and their means are over the cations. The mean bond length averages each kind of bond's median. The formation energy is from the elements' crystals and molecules, whose runs had their own cutoff and k-meshes, with no correction. The electrons' responses are plain r²SCAN's. ε∞ and the Born charges are from our DFT code, by perturbation theory on a 3×3×3 mesh, and the ions' part of κ from its r²SCAN+rVV10 forces at one k-point. For the charges and the ions' part, our DFT code first relaxed each cell's atoms and volume again, in r²SCAN+rVV10. ε∞, the other values and any relaxed structure shown are of the cells as VASP had relaxed them. The spectrum is VASP's, of independent electrons on a 2×2×2 mesh, with the empty bands raised by HSE06's shift. Tauc's line is fitted where α is 30,000 to 200,000 per cm, and no gap is given where it ends well below the cells' lowest transitions. The index is at 633 nm, from our DFT code's ε∞, with that spectrum's dispersion.", "check_against_measurements": {"summary": "Against measurements on dense films and bulk glasses of oxides and oxynitrides, this method's mean error, and its root-mean-square error in a change, were: density 1% low and 5% (45 cases); Young's modulus 18% low and 21% (29 cases); index 1% high and 3% (34 cases); dielectric constant κ 3% low and 37% (76 cases); Tauc gap 13% low and 23% (31 cases, and 1 with no value). Over amorphous materials of all sorts, they were 1% high and 2% for 50 bond lengths, and 1% high and 13% for 53 coordination numbers. No formation energy or thermal conductivity was compared. Those cases had ε∞, the Born charges and the forces from VASP, so the index and κ with our DFT code's haven't been compared with measurements.", "properties": {"density": {"bar": "met", "least_change_taken_as_resolved": "12%"}, "Young's modulus": {"bar": "missed, with an error in a change of 21% (23% among films), against a bar of 11% and 64% for predicting no change", "least_change_taken_as_resolved": "26%"}, "refractive index": {"bar": "missed, with an error in a change of 4.1% among films, against a bar of 3.5% and 19% for predicting no change", "least_change_taken_as_resolved": "7%"}, "dielectric constant κ": {"bar": "missed, with an error in a change of 37% (45% among films), against a bar of 15% and 90% for predicting no change", "least_change_taken_as_resolved": "57%"}, "Tauc gap": {"bar": "missed, with an error in a change of 23%, against a bar of 9% and 39% for predicting no change", "least_change_taken_as_resolved": "26%"}, "mean bond length": {"bar": "missed, with an error in a change of 2.7% among films, against a bar of 2% and 22% for predicting no change", "least_change_taken_as_resolved": "4%"}, "mean coordination number": {"bar": "missed, with an error in a change of 13% (15% among films), against a bar of 10% and 69% for predicting no change", "least_change_taken_as_resolved": "17%"}}}, "atoms_in_the_cell": {"Al": 13, "Bi": 15, "Hf": 10, "O": 62}, "density_g_per_cm3": 7.507, "youngs_modulus_gpa": 79.339, "mean_coordination": 5.289, "mean_bond_length_angstrom": 2.093, "formation_energy_ev_per_atom": -2.644, "static_dielectric_constant": 19.475, "refractive_index": 2.133, "tauc_gap_ev": 3.576, "bulk_modulus_gpa": 69.202, "shear_modulus_gpa": 30.307, "electronic_dielectric_constant": 4.341, "hse06_gap_between_levels_at_gamma_ev": 4.174, "failures": [], "structure_from_the_learned_potential": {"cubic_cell_side_angstrom": 11.19, "positions_angstrom": {"Al": [[7.854, 1.732, 8.824], [11.179, 2.641, 1.888], [5.125, 2.497, 7.367], [5.266, 0.566, 5.11], [9.976, 3.533, 10.581], [2.366, 0.648, 4.339], [5.702, 7.738, 8.864], [5.023, 5.683, 6.66], [3.438, 5.64, 4.426], [9.346, 4.653, 3.131], [2.5, 4.794, 1.936], [4.696, 3.488, 0.382], [1.047, 10.624, 2.044]], "Bi": [[1.616, 8.975, 9.808], [2.007, 5.528, 7.911], [3.849, 8.138, 2.172], [4.621, 0.384, 9.538], [6.279, 9.355, 0.11], [10.161, 0.523, 4.526], [3.647, 8.798, 5.837], [7.329, 5.758, 0.674], [1.86, 0.627, 7.571], [7.072, 4.694, 8.613], [8.03, 1.335, 1.237], [5.844, 3.901, 3.718], [9.244, 9.133, 1.651], [0.761, 7.622, 3.718], [10.687, 0.451, 10.068]], "Hf": [[10.946, 5.893, 0.776], [10.918, 8.778, 6.856], [8.531, 6.599, 5.902], [9.432, 6.947, 9.186], [0.945, 3.593, 4.887], [6.718, 9.48, 3.831], [1.848, 3.092, 10.57], [9.951, 3.613, 7.14], [7.774, 9.912, 7.118], [4.487, 0.778, 1.772]], "O": [[8.477, 2.294, 10.433], [9.029, 5.198, 10.485], [9.666, 10.231, 6.143], [3.221, 5.263, 6.184], [0.899, 11.073, 4.842], [5.582, 0.426, 3.38], [10.291, 7.517, 10.975], [5.225, 5.706, 4.889], [9.943, 6.247, 2.513], [3.877, 1.928, 10.998], [1.595, 3.3, 1.643], [3.01, 7.345, 4.237], [11.118, 2.2, 0.084], [8.899, 4.953, 4.878], [6.828, 6.016, 6.921], [8.28, 0.126, 8.379], [10.863, 9.58, 2.873], [5.11, 2.735, 1.929], [10.77, 2.247, 5.929], [6.246, 0.592, 0.525], [2.007, 9.085, 2.434], [0.806, 10.369, 0.203], [1.52, 8.664, 5.958], [2.38, 2.31, 4.827], [1.821, 5.037, 3.804], [8.885, 8.234, 7.656], [11.177, 0.929, 2.401], [4.75, 9.088, 3.875], [8.07, 2.924, 7.503], [9.084, 10.88, 0.398], [3.261, 4.453, 0.268], [10.41, 2.992, 8.878], [3.622, 11.082, 5.374], [0.363, 10.061, 8.47], [2.633, 0.437, 2.58], [4.087, 5.022, 2.81], [1.542, 6.295, 1.527], [0.541, 4.616, 6.586], [8.17, 10.536, 2.913], [6.106, 4.327, 10.987], [3.834, 1.418, 7.874], [2.963, 10.18, 8.564], [5.167, 4.195, 7.645], [0.086, 7.476, 8.447], [2.399, 3.718, 8.773], [7.611, 4.502, 2.487], [9.283, 5.539, 7.699], [7.589, 8.21, 5.071], [4.538, 6.966, 7.793], [7.282, 6.991, 9.534], [4.919, 8.023, 10.431], [6.093, 1.862, 8.766], [10.358, 7.393, 5.515], [4.422, 10.051, 1.001], [6.228, 9.281, 8.21], [5.477, 2.158, 5.711], [10.649, 3.386, 3.515], [0.414, 4.625, 10.533], [6.535, 10.64, 5.635], [1.578, 1.238, 9.572], [6.603, 8.4, 2.024], [9.946, 3.949, 1.289]]}}, "structure_relaxed_by_dft": {"cubic_cell_side_angstrom": 11.147, "positions_angstrom": {"Al": [[7.728, 1.671, 8.854], [0.027, 2.648, 1.875], [5.099, 2.475, 7.35], [5.254, 0.592, 5.084], [10.003, 3.499, 10.515], [2.362, 0.666, 4.301], [5.65, 7.679, 8.818], [4.98, 5.652, 6.673], [3.453, 5.619, 4.42], [9.304, 4.641, 3.135], [2.503, 4.804, 1.941], [4.721, 3.548, 0.455], [1.039, 10.576, 2.024]], "Bi": [[1.558, 8.87, 9.657], [2.013, 5.449, 7.933], [3.864, 8.122, 2.141], [4.254, 0.402, 9.487], [6.266, 9.38, 0.032], [10.115, 0.497, 4.451], [3.629, 8.817, 5.886], [7.381, 5.814, 0.728], [1.737, 0.672, 7.477], [7.038, 4.66, 8.665], [7.976, 1.343, 1.285], [5.886, 3.883, 3.768], [9.266, 9.097, 1.662], [0.839, 7.594, 3.749], [10.594, 0.396, 10.073]], "Hf": [[10.913, 5.86, 0.747], [10.839, 8.75, 6.781], [8.444, 6.576, 5.901], [9.388, 6.927, 9.15], [0.953, 3.61, 4.888], [6.7, 9.478, 3.797], [1.928, 3.03, 10.565], [9.885, 3.582, 7.118], [7.717, 9.87, 7.088], [4.482, 0.799, 1.75]], "O": [[8.489, 2.261, 10.401], [9.051, 5.185, 10.437], [9.589, 10.19, 6.081], [3.199, 5.177, 6.16], [0.92, 11.085, 4.927], [5.593, 0.439, 3.359], [10.277, 7.513, 10.912], [5.234, 5.698, 4.911], [9.823, 6.22, 2.435], [3.871, 1.999, 11.071], [1.637, 3.289, 1.661], [3.036, 7.321, 4.218], [0.042, 2.174, 0.049], [8.78, 4.907, 4.87], [6.755, 6.072, 7.005], [8.235, 0.083, 8.408], [10.821, 9.632, 2.985], [5.199, 2.733, 1.954], [10.718, 2.265, 5.874], [6.21, 0.589, 0.494], [1.995, 9.057, 2.435], [0.699, 10.237, 0.227], [1.468, 8.605, 5.835], [2.392, 2.332, 4.786], [1.815, 5.055, 3.789], [8.852, 8.199, 7.619], [11.138, 0.942, 2.376], [4.762, 9.059, 3.859], [8.01, 2.885, 7.558], [9.029, 10.835, 0.362], [3.266, 4.486, 0.267], [10.445, 2.949, 8.825], [3.616, 11.054, 5.311], [0.253, 10.037, 8.416], [2.609, 0.44, 2.547], [4.096, 4.979, 2.818], [1.533, 6.288, 1.52], [0.507, 4.621, 6.583], [8.149, 10.56, 2.862], [6.096, 4.414, 10.976], [3.783, 1.36, 7.659], [2.848, 9.999, 8.178], [5.143, 4.172, 7.665], [0.136, 7.455, 8.398], [2.391, 3.568, 8.711], [7.614, 4.444, 2.452], [9.22, 5.506, 7.685], [7.555, 8.205, 5.061], [4.417, 6.937, 7.777], [7.275, 7.01, 9.562], [4.861, 8.011, 10.374], [5.969, 1.805, 8.79], [10.278, 7.317, 5.503], [4.405, 10.028, 1.004], [6.162, 9.199, 8.118], [5.501, 2.189, 5.68], [10.629, 3.42, 3.493], [0.474, 4.606, 10.473], [6.517, 10.627, 5.611], [1.927, 1.035, 9.636], [6.652, 8.409, 1.97], [9.949, 3.896, 1.24]]}}, "run_times": ["r²SCAN response to a field in our DFT code, 8 runs (100 atoms): 31 to 49 s each on one H100.", "r²SCAN+rVV10 relaxation in our DFT code, 4 runs (100 atoms): 122 to 184 s each on 8 vCPUs (Intel Xeon).", "r²SCAN+rVV10 force constants in our DFT code, along moves proposed by the learned potential PET-MAD-S 1.6, 4 runs (100 atoms): 171 to 378 s each on 8 vCPUs (AMD EPYC, Intel Xeon)."]}